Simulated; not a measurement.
{"formula": "TiCo3", "space_group": "Pm-3m", "property": "vacancy", "of": {"defect": "Co vacancy", "charge": 0}, "method": {"name": "r²SCAN supercell, relaxed in a fixed cell", "program": "dft", "known_error": "In 25 pure metals the vacancy's energy was 0.3 eV from the measured one on average and up to 1.1 eV off; no alloy or metallic compound was checked, and of magnetic compounds only two oxides, whose O vacancies were 0.3 and 0.9 eV too high."}, "notes": ["It is in a ferrimagnetic supercell of 64 atoms that repeats every 10.1 Å.", "The remaining notes are on the crystal's structure and ground state.", "r²SCAN puts the magnetic metals Cr, Fe and Co too low in energy beside many of their compounds, so one that has been made can seem unstable, most of all where that element is among its competing phases.", "r²SCAN can give a metal moments that are too large, or that the real one lacks, and can choose the wrong order."], "caution": "Some of these results are doubtful; see the notes after them.", "values": {"formation_energy_with_its_atom_put_in_its_element_eV": 1.61, "the_same_with_no_atom_moved_eV": 1.79, "element_as": "ferromagnetic fcc Co (space group Fm-3m, lower in r²SCAN than its usual form)", "change_of_net_moment_muB": -1.2}, "structure": {"cell": {"a": 3.587}, "sites": [["Ti", "1a", 0, 0, 0], ["Co", "3c", 0, 0.5, 0.5]], "relaxed_in": "r²SCAN", "starting_structure": "a measured one from the Crystallography Open Database"}, "ground_state": {"method": "r²SCAN", "program": "dft", "energy_above_hull_meV_per_atom": 44, "magnetic_order": "ferrimagnetic"}, "notes_on_the_results": {"notes": ["Relaxing moves the nearest atoms: 4 Ti by 0.14 Å inwards; 8 Co by 0.04 Å outwards.", "A learned potential (PET-OMat) gave DFT its first guess, and found no other low minimum by pushing the atoms around this vacancy.", "The crystal lies above a mixture that has elemental Co, so Co's chemical potential in it may be above the element's, which would raise the energy by as much.", "The remaining notes are on the crystal's structure and ground state.", "Learned potentials relaxed some other structures of this formula and put them higher, and DFT didn't calculate them, so one may still be lower."]}, "run_times": {"this_property": ["The learned potential PET-OMat, relaxations of a supercell with a vacancy (63 atoms, 1 defect position): 19 s on 16 vCPUs (AMD EPYC).", "r²SCAN relaxation in a fixed cell, 2 runs (3×3×3 k-mesh, spin-polarised): 54 s (64 atoms, 6 steps) and 73 s (63 atoms, 5 steps) on 16 vCPUs.", "r²SCAN single point, 2 runs (4 atoms, spin-polarised): 7 s (432 k-points) and 15 s (3,456 k-points) on 4 vCPUs (Intel Xeon).", "r²SCAN single point, 3 runs (spin-polarised): from 61 s (63 atoms, 3×3×3 k-mesh) to 5.9 min (64 atoms, 6×6×6 k-mesh) on 16 vCPUs, summing to 9.2 min.", "Together these used 3.1 vCPU-hours.", "Its runs, timed or not, include those on the perfect crystal, but not any shared ones behind its element's energy."]}}